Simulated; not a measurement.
{"formula": "PtSe2", "space_group": "R-3m", "property": "lattice thermal conductivity", "of": {"temperature_K": 600}, "method": {"name": "the phonons' Boltzmann equation with three-phonon, four-phonon and isotope scattering, and wave-like tunnelling between branches, on forces from r²SCAN+rVV10", "program": "The DFT code, phono3py 4.13 and FourPhonon 1.3, with our own scripts for the force constants", "known_error": "In our test of r²SCAN+rVV10 near 300 K on 14 crystals of layers or chains, and none of molecules, it was typically a factor of 1.4 from the measured value, and mostly too high."}, "notes": ["The conductivity is a mean over directions, for the perfect lattice as it is at 0 K, whether or not that survives to this temperature.", "The force constants were fitted to the forces in 96 randomly displaced supercells, with Born charges found by perturbation theory with r²SCAN.", "Across weak bonds the value is the least sure: in three layered crystals, other random supercells moved it by 11 to 24%, and the ratio of the best direction to the worst by up to 37%.", "The strongest bonds set the cubic forces' share, which says little of a loosely held atom.", "The carriers' medians are weighted by the heat that each mode carries, and that of the free path needn't be the product of the other two. These medians follow whichever modes still carry the heat, so more scattering can raise them.", "The carriers' speed along a direction is only its part that way, and the figures that name no direction are of the mean.", "Branches are counted from the lowest at each wavevector.", "The phonons' mesh has 5,415 wavevectors, and a listed mode's share of the heat is that of all its equivalent wavevectors together. The modes nearest Γ also stand for the longer waves that the mesh misses, so their shares, and those of the lowest frequencies, depend on the mesh.", "The grains' walls are taken to scatter every phonon. The values by axis within one grain have the bulk crystal's tunnelling.", "Wavevectors q are in the reciprocal axes of the conventional cell.", "The values leave out spin–orbit coupling."], "caution": "The crystal's structure or ground state is in some doubt; see the notes after the results.", "structure": {"cell": {"a": 3.692, "c": 17.276}, "sites": [["Pt", "3a", 0, 0, 0], ["Se", "6c", 0, 0, 0.2568]], "relaxed_in": "r²SCAN+rVV10", "starting_structure": "a calculated one from the Open Quantum Materials Database"}, "values": {"conductivity_W_per_m_K": 27, "conductivity_by_axis_W_per_m_K": {"a": 40, "b": 40, "c": 1.1}, "isotopically_pure_conductivity_W_per_m_K": 27, "conductivity_in_100_nm_grains_W_per_m_K": 14, "conductivity_by_axis_within_one_100_nm_grain_W_per_m_K": {"a": 20, "b": 20, "c": 0.58}, "frequency_below_which_heat_is_carried_in_100_nm_grains_cm-1": {"50%": 75, "90%": 130}, "percent_of_heat_by_the_lowest_three_branches_in_100_nm_grains": 97, "lattice_thermal_diffusivity_mm2_per_s": 15, "isochoric_heat_capacity_MJ_per_m3_K": 1.8, "heat_carriers": {"median_free_path_nm": 92, "median_speed_km_per_s": 2.5, "median_lifetime_ps": 25, "percent_of_heat_capacity_that_carries_half_the_heat": 4.4}, "heat_carriers_along_the_best_direction": {"median_speed_km_per_s": 2.1, "median_lifetime_ps": 25, "percent_of_heat_capacity_that_carries_half_the_heat": 2.7}, "heat_carriers_along_the_worst_direction": {"median_speed_km_per_s": 1.1, "median_lifetime_ps": 44, "percent_of_heat_capacity_that_carries_half_the_heat": 0.19}, "frequency_below_which_heat_is_carried_cm-1": {"50%": 62, "90%": 114}, "percent_of_heat_by_frequency_cm-1": {"0 to 20": 5, "20 to 40": 22, "40 to 60": 20, "60 to 80": 22, "80 to 100": 14, "100 to 120": 8, "120 to 140": 4, "over 140": 4}, "percent_of_heat_by_branch": {"1": 16, "2": 42, "3": 40, "4": 0, "5": 1, "6": 0, "7 to 9": 0}, "modes_that_carry_the_most_heat": [{"branch": 3, "at": "q = (1/19, 0, 0)", "equivalent_wavevectors": 6, "frequency_cm-1": 23, "speed_km_per_s": 4.1, "lifetime_ps": 340, "percent_of_heat": 3.8}, {"branch": 3, "at": "q = (0, 1/19, 1/5)", "equivalent_wavevectors": 6, "frequency_cm-1": 23, "speed_km_per_s": 4.0, "lifetime_ps": 250, "percent_of_heat": 2.2}, {"branch": 3, "at": "q = (1/19, 0, 1/5)", "equivalent_wavevectors": 6, "frequency_cm-1": 23, "speed_km_per_s": 4.0, "lifetime_ps": 230, "percent_of_heat": 1.9}, {"branch": 2, "at": "q = (1/19, 0, 0)", "equivalent_wavevectors": 6, "frequency_cm-1": 13, "speed_km_per_s": 2.4, "lifetime_ps": 320, "percent_of_heat": 1.2}, {"branch": 3, "at": "q = (1/19, 1/19, 1/5)", "equivalent_wavevectors": 12, "frequency_cm-1": 39, "speed_km_per_s": 4.0, "lifetime_ps": 81, "percent_of_heat": 1.1}, {"branch": 2, "at": "q = (1/19, 1/19, 1/5)", "equivalent_wavevectors": 12, "frequency_cm-1": 23, "speed_km_per_s": 2.4, "lifetime_ps": 190, "percent_of_heat": 1.0}, {"branch": 2, "at": "q = (1/19, 0, 1/5)", "equivalent_wavevectors": 6, "frequency_cm-1": 14, "speed_km_per_s": 2.4, "lifetime_ps": 290, "percent_of_heat": 0.8}, {"branch": 3, "at": "q = (1/19, 1/19, 2/5)", "equivalent_wavevectors": 12, "frequency_cm-1": 40, "speed_km_per_s": 3.9, "lifetime_ps": 66, "percent_of_heat": 0.8}], "heat_capacity_weighted_anharmonic_linewidth_percent_of_frequency": 0.72, "cubic_forces_at_classical_thermal_displacements_percent_of_harmonic": 21, "four_phonon_percent_of_heat_carrying_phonons_scattering": 13, "tunnelling_percent_of_conductivity": 0}, "ground_state": {"method": "r²SCAN+rVV10", "program": "dft", "energy_above_hull_meV_per_atom": 10, "magnetic_order": "none"}, "notes_on_the_results": {"notes": ["The conductivity would be 28% higher without four-phonon scattering, and 23% lower in the relaxation-time approximation. The rise without four-phonon scattering is more than those collisions' share suggests, partly since it rests on modes with little other scattering, which are sampled coarsely.", "Our own correction for the longest sound waves, which phono3py's mesh samples poorly, gives 5% of the conductivity.", "By the fitted force constants, the lowest optical mode at Γ is 177 cm⁻¹, moving the atoms mostly perpendicular to c, with 100% of its kinetic energy on Se; and the lowest mode of the waves that double the cell, at q = (0, 0, 3/2), is 17 cm⁻¹, moving the atoms mostly perpendicular to c, with 56% of its kinetic energy on Pt and 44% on Se. Under 40 cm⁻¹ the fit can be off by tens of cm⁻¹, and can hide a weak instability.", "A separate calculation of its harmonic spectrum, by frozen waves, found no imaginary mode at its own wavevectors.", "The remaining notes are on the crystal's structure and ground state.", "The crystal lies 10 meV per atom above another structure of this formula, a measured one (COD 1539198) in space group P-3m1.", "In r²SCAN+rVV10, a gap as narrow as this crystal's is often half the real one, or less."]}, "run_times": {"this_property": ["Drawing of randomly displaced supercells: 1 s on 4 vCPUs (AMD EPYC).", "r²SCAN+rVV10 single point, 48 runs: from 10 s (30 atoms, 9 k-points) to 34 s (30 atoms, 3×3×3 k-mesh) on 16 vCPUs (AMD EPYC), summing to 11 min.", "r²SCAN+rVV10 single point, 52 runs: from 16 s (21 atoms, 12 k-points) to 33 s (27 atoms, 10 k-points) on 4 vCPUs (AMD EPYC), summing to 19 min.", "r²SCAN DFPT permittivity and Born charges with their ground state (3 atoms, 338 k-points, 1,728-point k-mesh for the density and further k-points of its own for the field's response): 81 s on 4 vCPUs (AMD EPYC).", "phono3py and FourPhonon, phonon Boltzmann transport with three-phonon scattering and randomly sampled four-phonon processes, after a fit of force constants to given forces (3 atoms, 5,415 three-phonon q-points): 3.3 min on 16 vCPUs (Intel Xeon).", "Together these used 5.2 vCPU-hours."]}}